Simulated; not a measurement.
{"formula": "Rb2LaPuO6", "space_group": "Fm-3m", "property": "magnetic ground state among collinear orders", "method": {"name": "r²SCAN", "program": "dft", "known_error": "On compounds of Ce, Yb and the actinides in our tests, it told rightly whether a magnet has a net moment or is an antiferromagnet in 29 of 41, and gave moments to 30 of 43 that have no magnetic order."}, "notes": ["The moments are spins alone, and a site's is that within a sphere whose radius is about 0.4 of its atom's shortest bond.", "The values with spin–orbit coupling rest on a further run, with no atom moved and the spins started along c. All the others leave it out. A small change in an actinide's spin doesn't show that the coupling matters little.", "A partly filled 5f shell has several states in r²SCAN, and a calculation can end in one that is up to 0.1 eV per atom above the lowest, with another gap and another ranking of the magnetic orders.", "The moments on plutonium are the spins alone, without the orbital moment, which opposes the spin and is usually as large or larger. The real moments on plutonium, and their order, may be quite different, or they may vanish.", "r²SCAN puts the filled 5f levels of plutonium too high and the empty ones too low, so the real gap may be much wider than r²SCAN's, as it was by 1.5 to 2 eV in our tests of three dioxides.", "With spin–orbit coupling a gap in r²SCAN is usually too narrow, so it needn't be nearer the real one than the gap without."], "caution": "Some of these results are doubtful; see the notes after them.", "values": {"magnetic_order": "antiferromagnetic", "kind_of_order_is_decided_in_this_method": true, "net_moment_μB_per_formula_unit": 0.0, "site_moments_μB": {"Pu": [1.19, -1.19], "O": [0.06, -0.06]}, "with_spin_orbit": {"sizes_of_spin_moments_μB": {"Pu": 1.09}}, "without_it_on_the_same_k_points": {"sizes_of_spin_moments_μB": {"Pu": 1.19}}, "list_of_orders": [{"order": "the ground state's order (spins opposed in half of the Pu–Pu pairs at 6.23 Å)", "energy_meV_per_magnetic_atom": -3.1}, {"order": "spins opposed in 2/3 of the Pu–Pu pairs at 6.23 Å", "energy_meV_per_magnetic_atom": 0.0}, {"order": "parallel spins", "energy_meV_per_magnetic_atom": 0}, {"order": "no moments", "energy_meV_per_magnetic_atom": 703}]}, "structure": {"cell": {"a": 8.812}, "sites": [["Rb", "8c", 0.25, 0.25, 0.25], ["La", "4a", 0, 0, 0], ["Pu", "4b", 0.5, 0.5, 0.5], ["O", "24e", 0.2722, 0, 0]], "relaxed_in": "r²SCAN", "starting_structure": "a calculated one from the Alexandria database"}, "ground_state": {"method": "r²SCAN", "program": "dft", "energy_above_hull_meV_per_atom": 0}, "notes_on_the_results": {"notes": ["By their coarse meshes of k-points, the list's energies can be several meV off.", "Spins are opposed in half of the Pu–Pu pairs at 6.23 Å and in all at 8.81 Å. The spins form alternating (111) layers, 5.1 Å apart. With its spins parallel, the net moment is 1.00 μB per formula unit, which counts the spin outside the spheres too.", "This is the lowest state found from four collinear starts. The list's distances and energies, per Pu, are from rougher runs with fewer k-points, on the structure relaxed from parallel spins. With the full k-points, and relaxed only where that promised a gain, this state lies 3.0 meV per Pu below parallel spins. Relaxing this order promised next to no gain, so its structure is the one to which the parallel start relaxed. In the list, the state at +703 is a metal."]}}